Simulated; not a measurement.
{"formula": "Ba6Sb3As", "space_group": "P2_1/c", "property": "effective masses", "method": {"name": "r²SCAN+rVV10 without spin–orbit coupling or phonons, as the bare bands' conductivity masses, averaged over each edge's carriers at 300 K", "program": "The DFT code and BoltzTraP2 26.3.1", "known_error": "We have no test on bands as narrow as its holes', whose masses depend strongly on the functional, and whose real carriers often hop as small polarons, while in our tests the electrons' masses of 12 semiconductors were 8% off HSE06's."}, "notes": ["A carrier's mass is the harmonic mean over directions.", "The distance to the next band is the least at one k-point, among the states within 0.1 eV of the edge.", "Spin–orbit coupling on its heavy atoms can change the masses markedly.", "Coordinates of k are in the reciprocal axes of the conventional cell.", "The remaining notes are on the crystal's structure and ground state.", "Without spin–orbit coupling, a narrow gap in r²SCAN+rVV10 of a compound of Sb, Te, Hg or Tl can be too wide as well as too narrow."], "caution": "Some of these results are doubtful; see the notes after them.", "values": {"electron_mass_mₑ": 0.32, "electron_masses_by_direction_mₑ": {"at 14° from a": 0.28, "across that direction": 0.34}, "electron_density_of_states_mass_mₑ": 0.29, "effective_density_of_conduction_states_at_300_K_per_cm3": 4e+18, "conduction_bottom_at": "Γ", "distance_to_the_next_conduction_band_eV": 0.43, "hole_mass_mₑ": 3.5, "hole_masses_by_direction_mₑ": {"along b": 2.7, "at 4° from a": 3.5, "at 4° from the normal to the ab plane": 5.3}, "hole_density_of_states_mass_mₑ": 6.7, "effective_density_of_valence_states_at_300_K_per_cm3": 4.3e+20, "valence_top_at": "Γ", "distance_to_the_next_valence_band_eV": 0.0}, "structure": {"cell": {"a": 8.447, "b": 9.091, "c": 14.573, "beta": 125.28}, "sites": [["Ba", "4e", 0.1226, 0.1811, 0.431], ["Ba", "4e", 0.2501, 0.6938, 0.427], ["Ba", "4e", 0.4059, 0.0765, 0.2571], ["Sb", "2a", 0, 0, 0], ["Sb", "4e", 0.2208, 0.081, 0.749], ["As", "2d", 0.5, 0, 0.5]], "relaxed_in": "r²SCAN+rVV10", "starting_structure": "a calculated one from the Alexandria database"}, "ground_state": {"method": "r²SCAN+rVV10", "program": "dft", "energy_above_hull_meV_per_atom": 67, "magnetic_order": "none"}, "notes_on_the_results": {"notes": ["With spin–orbit coupling the valence top is at the zone-boundary point k = (0.5, 0.5, −0.5), so the holes' masses may differ from these."]}, "run_times": {"this_property": ["r²SCAN+rVV10 single point with band energies, 6 runs (20 atoms, 12 k-points): from 24 s (bands at 25 k-points) to 2.1 min (bands at 320 k-points) on 16 vCPUs, summing to 7.6 min.", "BoltzTraP2, band interpolation and Boltzmann transport (20 atoms, 14 bands, 539 irreducible k-points): 14 s on 4 vCPUs (AMD EPYC).", "Together these used 2.1 vCPU-hours."]}}